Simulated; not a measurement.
{"formula": "CoSn2F6·6H2O", "space_group": "P-1", "property": "Mössbauer parameters", "of": {"nucleus": "119Sn"}, "method": {"name": "r²SCAN+rVV10", "program": "dft", "known_error": "In our tests its isomer shifts missed 27 measured ones by 0.12 mm/s on average, and its splittings were typically a quarter off, and too large for tin(II)."}, "notes": ["The parameters are for atoms at rest. Velocities are for the γ ray of 23.87 keV. They are calculated without the U, on the structure and in the magnetic order that r²SCAN+U+rVV10 gave. The splitting has the sign of eQVzz, for the excited level's tabulated quadrupole moment Q of −132 mb (Stone, IAEA, INDC(NDS)-0833, 2021).", "The hyperfine field rests on the calculated magnetic order, leaves out its orbital and dipolar parts, and isn't given as a value. At Sb in Pd₂MnSb it was 15% too large (Phys. Rev. C 13, OSTI 7362589).", "The isomer shift is against CaSnO₃ or SnO₂, from the density at the nucleus by a straight line that is fitted to the measured shifts of 27 sites. How well it ranks similar crystals hasn't been tested.", "Spin–orbit coupling is left out, which can move the gradients at and beside Sn. In our tests it moved some heavy elements' by next to nothing, and Bi's in Bi₂Se₃ by over half.", "The gradients are those of the magnetic state, whose order, uneven filling of the orbitals or slight distortion can give a site a gradient or an asymmetry that the structure's symmetry forbids.", "The remaining notes are on the crystal's structure and ground state.", "In our tests on oxides, the gap in r²SCAN with a U missed measured ones by 0.5 eV on average, and was about as often too wide as too narrow.", "r²SCAN+U+rVV10 can choose the wrong magnetic order, or give one to a crystal that really has none."], "caution": "The crystal's structure or ground state is in some doubt; see the notes after the results.", "values": {"sites": {"Sn": {"isomer_shift_mm_per_s": 3.32, "quadrupole_splitting_mm_per_s": 2.17, "Vzz_1e21_V_per_m2": -26.2, "asymmetry": 0.11, "Vzz_axis": "at 49° to its shortest bond (to F)", "contact_hyperfine_field_T": null}}}, "structure": {"cell": {"a": 6.546, "b": 6.963, "c": 6.879, "alpha": 77.11, "beta": 69.8, "gamma": 80.04}, "sites": [["Co", "1a", 0, 0, 0], ["Sn", "2i", 0.3455, 0.3783, 0.3271], ["O", "2i", 0.1724, 0.2444, 0.8397], ["O", "2i", 0.2026, 0.8304, 0.7645], ["O", "2i", 0.2122, 0.8882, 0.1685], ["H", "2i", 0.0824, 0.367, 0.8054], ["H", "2i", 0.1158, 0.7427, 0.7387], ["H", "2i", 0.2468, 0.9275, 0.633], ["H", "2i", 0.2665, 0.2775, 0.9091], ["H", "2i", 0.2476, 0.9657, 0.2535], ["H", "2i", 0.3498, 0.8209, 0.0883], ["F", "2i", 0.0346, 0.4188, 0.292], ["F", "2i", 0.3015, 0.0806, 0.4096], ["F", "2i", 0.4346, 0.3174, 0.023]], "relaxed_in": "r²SCAN+U+rVV10 (U = 2.3 eV on Co)", "starting_structure": "a measured one from the Crystallography Open Database"}, "ground_state": {"method": "r²SCAN+U+rVV10", "program": "dft", "energy_above_hull_meV_per_atom": 0, "magnetic_order": "ferromagnetic", "kind_of_order_is_decided_in_this_method": false}, "notes_on_the_results": {"notes": ["At Sn the calculation gives a contact hyperfine field of +2.0 T, counted as positive along the crystal's net spin moment.", "By Löwdin's projections, Sn's valence shell holds 1.78 s and 1.13 p electrons, of which the p orbital along the axis of Vzz holds 0.55 electrons, and the two across it 0.29 each on average. These counts move charge from anions to cations, so they compare only between sites with like neighbours, and to about 0.03 electron. In our tests such counts followed large changes of a gradient, but not always those of about 10%. In a few test crystals an s electron was worth about +3.6 mm/s of shift, and a p electron −0.4.", "The remaining notes are on the crystal's structure and ground state.", "Its volume ends 8% smaller than in the measured structure from which it began. The calculation leaves out thermal and zero-point expansion.", "The magnetic order is undecided, since the lowest states are too close to rank with confidence.", "The electrons with a U may settle in several states, and this is the lowest that a search found in this cell."]}, "run_times": {"this_property": ["r²SCAN+rVV10 single point, 2 runs (27 atoms, spin-polarised): 21 s (36 k-points) and 1.8 min (150 k-points) on 16 vCPUs.", "r²SCAN+rVV10 single point (27 atoms, 150 k-points, spin-polarised): 39 s on 16 vCPUs (Intel Xeon).", "r²SCAN+rVV10 single point with electric field gradients (27 atoms, 150 k-points, spin-polarised): 1.7 min on 16 vCPUs (Intel Xeon).", "Together these used 72 vCPU-minutes."]}}